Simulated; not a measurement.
{"formula": "YScO2Se", "space_group": "P2_1/m", "property": "point defect", "of": {"defect": "N on O's site", "site": ["O", "2e", 0.9691, 0.25, 0.1038]}, "method": {"name": "DD-RSH-CAM supercell at one k-point, with the atoms held where r²SCAN left them after a search in PBEsol, and corrected for its size", "program": "VASP 6.6.1, with our DFT code for the band gap and the permittivities, and pydefect 0.10.1 for the correction", "known_error": "Four deep acceptors' levels were 0.4 to 1.2 eV deeper than measured."}, "notes": ["Only the nearest neighbours are listed, so longer bonds may be left out.", "In our tests on nine oxides of Zn, Cd or main-group metals, DD-RSH-CAM's gap was always wider than the measured one, by 0.7 eV on average. So this gap may be too wide, and levels may lie nearer one edge or both than is given.", "The remaining notes are on the crystal's structure and ground state.", "The gap in r²SCAN is typically 20 to 30% too narrow, by our tests."], "structure": {"cell": {"a": 6.378, "b": 3.935, "c": 7.322, "beta": 110.66}, "sites": [["Y", "2e", 0.1879, 0.25, 0.4343], ["Sc", "2e", 0.1562, 0.25, 0.9269], ["O", "2e", 0.9691, 0.25, 0.1038], ["O", "2e", 0.9861, 0.25, 0.6333], ["Se", "2e", 0.5328, 0.25, 0.2551]], "relaxed_in": "r²SCAN", "starting_structure": "a calculated one from the Alexandria database"}, "values": {"host_band_gap_eV": 3.83, "stable_charges": [1, -1], "transition_levels": [{"charges": "+1/-1", "above_valence_band_eV": 0.9, "below_conduction_band_eV": 2.93}]}, "ground_state": {"method": "r²SCAN", "program": "our DFT code", "energy_above_hull_meV_per_atom": 5, "magnetic_order": "none"}, "notes_on_the_results": {"notes": ["Charges from +1 to −1 were calculated, in a supercell of 60 atoms whose images lie 10.1 Å apart. There, at one mean-value k-point, away from Γ, VASP relaxed ten defect structures with PBEsol, and then, with r²SCAN, the best at each charge that the defect held. A relaxation stops, often at its first step in the second functional, once it is predicted to gain under 4 meV more in the first or 8 meV in the second, and that gain is counted. One that runs out of steps may have up to 50 meV left. The size correction (after Kumagai and Oba) uses a static permittivity of 11 to 21 by axis. Of two sites it is on the one that is lowest at a charge of −1, by 0.18 eV in PBEsol. Its other charges were started only there, and on another site its levels may differ.", "VASP then ran DD-RSH-CAM on three of the defect's structures and on the perfect cell, with the atoms held. Those are the states that were stable in r²SCAN or might become so, and the hybrid hasn't tested any other charge. The valence-band top is the perfect cell's highest level, moved by r²SCAN's step from its k-point to the true top, and the gap of 3.8 eV is DD-RSH-CAM's by our DFT code. DD-RSH-CAM's share of exact exchange falls from 100% at short range to 19% at long range, which is the inverse of the crystal's electronic permittivity, and is half way between at 0.4 Å.", "As the Fermi level rises through the gap, the defect's charge goes from +1 to −1. (+1/−1) lies 0.90 eV above the valence-band top and 2.93 eV below the conduction-band bottom. It takes more than one electron at once (negative U), and there the charge 0 lies 0.33 eV higher.", "Counting from the valence-band top, the study from r²SCAN's energies, in HSE06's gap of 3.2 eV, has (+1/−1) at 0.43 eV. That puts (+1/−1) 2.82 eV below HSE06's conduction-band bottom.", "At a charge of −1, it has 3 Sc at 2.02 to 2.04 Å and 1 Y at 2.27 Å, where O had 3 Sc at 2.05 to 2.11 Å and 1 Y at 2.33 Å. At a charge of +1, it has 1 Se at 1.93 Å and 3 Sc at 2.15 to 2.22 Å, where O had 3 Sc at 2.05 to 2.11 Å and 1 Y at 2.33 Å (of which 1 Y is now 2.58 Å away), and lies 0.6 Å off the site, and one Se atom has moved 0.8 Å towards the defect's site."]}, "run_times": {"this_property": ["Our DFT code, r²SCAN DFPT permittivity and Born charges with their ground state (10 atoms, 54 k-points, further k-points of its own for the field's response): 19 s on 16 vCPUs (AMD EPYC).", "Our DFT code, RPA@r²SCAN dielectric matrix at one q-point with its ground state (10 atoms, 4 k-points, 717 empty bands, 150 eV screening cutoff): 13 s on 16 vCPUs (AMD EPYC).", "Our DFT code, DD-RSH-CAM single point (10 atoms, 54 k-points): 57 s on 16 vCPUs (AMD EPYC).", "Our DFT code, DD-RSH-CAM's screened stand-in single point with band energies (10 atoms, 54 k-points, bands at 3 k-points): 69 s on 16 vCPUs (AMD EPYC).", "Our DFT code, r²SCAN single point (10 atoms, 54 k-points): 9 s on 4 vCPUs (AMD EPYC).", "Our DFT code, HSE06 single point with band energies (10 atoms, 54 k-points, bands at 3 k-points): 46 s on 16 vCPUs (AMD EPYC).", "Our DFT code, r²SCAN single point with band energies (10 atoms, 120 k-points, bands at 4 k-points): 12 s on 4 vCPUs (AMD EPYC).", "Our DFT code, r²SCAN DFPT Γ-point phonons, permittivity and Born charges with their ground state (10 atoms, 54 k-points, further k-points of its own for the field's response): 26 s on 16 vCPUs (AMD EPYC).", "pydefect, finite-size charge corrections, 14 runs: 2 to 4 s each on 4 vCPUs, summing to 34 s.", "Its runs, timed or not, include those on the perfect crystal, and the semilocal search for the defect's structures."]}}